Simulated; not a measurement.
{"formula": "Ni5Ir4", "space_group": "I4/mmm", "property": "relaxed structure and formation energy", "method": {"name": "r²SCAN", "program": "our DFT code", "known_error": "On magnetic metals in our tests, it missed measured formation enthalpies by 0.08 eV per atom and volumes by 2% on average. Its competing phases and elements may have used any of our builds. Put on one zero, their energies agreed within 0.13 meV per atom in nine of ten, but about one magnetic run in fifty ended in another state."}, "notes": ["A learned potential took the relaxation's first steps, and DFT finished it. No distortion of lower symmetry was looked for, except any that an order of spins or orbitals brings, so the crystal may be unstable against one.", "The values with spin–orbit coupling rest on a further run, with no atom moved and the spins started along c. All the others leave it out. In our tests on six compounds, our DFT code and VASP differed by 0.01 eV per atom on average in the coupling's effect on the formation energy.", "The hull is built from a list of measured and predicted phases of these elements, in the same method. Most of those were relaxed by a learned potential and then loosely by DFT, which in a few left the potential's cell as it was.", "In our tests the cohesive energies of 22 transition metals missed by 0.4 eV per atom on average, and a compound carries its elements' errors in proportion.", "The states at the Fermi level are averaged over about 0.1 eV.", "A label such as Ni1 counts that element's sites, in the structure's order.", "The formation energy is relative to ferromagnetic fcc Ni and fcc Ir.", "r²SCAN can give a metal moments that are too large, or that the real one lacks, and can choose the wrong order."], "structure": {"cell": {"a": 7.732, "c": 3.716}, "sites": [["Ni", "2a", 0, 0, 0], ["Ni", "8h", 0.3354, 0.3354, 0], ["Ir", "8i", 0.3282, 0, 0]], "relaxed_in": "r²SCAN", "before_relaxation": {"source": "a calculated one from the Alexandria database", "space_group": "I4/mmm", "cell": {"a": 7.784, "c": 3.757}, "sites": [["Ni", "2a", 0, 0, 0], ["Ni", "8h", 0.3348, 0.3348, 0], ["Ir", "8i", 0.3279, 0, 0]]}}, "values": {"formation_energy_eV_per_atom": 0.057, "energy_above_hull_meV_per_atom": 75, "cohesive_energy_eV_per_atom": 5.69, "band_gap_eV": 0.0, "states_at_fermi_level_per_eV_per_atom": 1.27, "unenhanced_sommerfeld_coefficient_mJ_per_K2_per_mol_of_atoms": 3.0, "density_g_per_cm3": 15.88, "volume_Å3_per_atom": 12.34, "magnetic_order": "ferromagnetic", "kind_of_order_is_decided_in_this_method": true, "net_moment_μB_per_formula_unit": 5.02, "formation_energy_with_spin_orbit_eV_per_atom": 0.045, "band_gap_with_spin_orbit_eV": 0.0, "states_at_fermi_level_with_spin_orbit_per_eV_per_atom": 1.27, "dimensions_of_bonding": 3, "is_polar": false, "nearest_neighbours_Å": {"Ni–Ir": 2.54, "Ni–Ni": 2.54}, "neighbours": {"Ni1": "4 Ir at 2.54 Å and 8 Ni at 2.59 Å [cuboctahedron]", "Ni2": "6 Ni (2 at 2.54, 2 at 2.59 and 2 at 2.64 Å) and 6 Ir (4 at 2.58 and 2 at 2.59 Å) [cuboctahedron]", "Ir": "7 Ni (1 at 2.54, 4 at 2.58 and 2 at 2.59 Å) and 5 Ir (4 at 2.64 and 1 at 2.66 Å) [cuboctahedron]"}, "lowest_mixture_of_other_formulas": [{"formula": "NiIr", "space_group": "I4_1/amd", "share_of_atoms": 0.889, "formation_energy_eV_per_atom": -0.021, "structure_is_from": "Alexandria"}, {"formula": "Ni", "share_of_atoms": 0.111}], "energy_above_that_mixture_meV_per_atom": 75}, "notes_on_the_results": {"notes": ["Another structure of this formula, one from Alexandria in space group I4/mmm too but with its atoms arranged differently, lies 41 meV per atom below the crystal. That structure has a formation energy of 0.016 eV per atom and 12.3 Å³ per atom, and is listed with 9 atoms in its primitive cell. On its own mesh of k-points, that structure's gap is zero in r²SCAN."]}, "run_times": {"relaxation_and_ground_state": ["The learned potential PET-OMat, first guess at the structure, which DFT may not use (9 atoms): 13 s on 4 vCPUs (AMD EPYC).", "Our DFT code, r²SCAN single point, 10 runs: from 8 s (9 atoms, 81 k-points, spin-polarised) to 35 s (18 atoms, 160 k-points, spin-polarised, light settings) on 4 vCPUs (AMD EPYC), summing to 3.3 min.", "Our DFT code, r²SCAN single point, 6 runs (spin-polarised): from 10 s (9 atoms, 320 k-points, light settings) to 72 s (36 atoms, 320 k-points) on 16 vCPUs (AMD EPYC), summing to 2.8 min.", "Our DFT code, r²SCAN relaxation, 4 runs (spin-polarised): from 13 s (9 atoms, 320 k-points, 5 steps) to 73 s (36 atoms, 5×5×5 k-mesh, 6 steps) on 16 vCPUs (AMD EPYC), summing to 2.7 min.", "Our DFT code, r²SCAN single point (9 atoms, 320 k-points, spin-polarised, light settings): 87 s on 4 vCPUs (AMD EPYC).", "Our DFT code, r²SCAN single point with band energies (9 atoms, 1,280 k-points, bands at 229 k-points, spin-polarised): 25 s on 16 vCPUs (AMD EPYC).", "Our DFT code, r²SCAN single point with density of states (9 atoms, 192 k-points, 1,536-point k-mesh for the density of states, spin-polarised): 11 s on 16 vCPUs (AMD EPYC).", "Our DFT code, r²SCAN+SOC single point with density of states (9 atoms, 192 k-points, 1,536-point k-mesh for the density of states): 31 s on 16 vCPUs (AMD EPYC).", "Together these used 2.1 vCPU-hours."]}}